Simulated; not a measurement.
{"series": "Reduction of Ru(III) with n × ammonia, at a net charge of +3, to Ru(II), with no proton", "what_changes": "the number of ligands, n", "about": "These values are gathered from the members' own records, and the series may have further members that aren't given here. A pair of members is compared in the methods that have both. The methods disagree on it if two put it in opposite orders, each by more than any stated margin, and it's otherwise too close to tell if one is within that margin. Signs are counted likewise. A percentage is null where the mean size is within the margin. Agreement between methods doesn't show that they're right.", "quantities": [{"quantity": "standard potential against the hydrogen electrode, in V, with 12 outer waters", "methods_and_checks": ["Single points in def2-TZVPD and SMD water, with any CCSD(T) in a local approximation (DLPNO) and near its basis limit, on B3LYP-D4's structures and vibrations of the lowest forms that a learned potential proposed, at 25 °C. Any CCSD(T) has ωB97M-V's outer waters. All methods share their arrangements, which scatter by about 6 kJ/mol a solute, so small differences between members may be chance. Against 76 potentials that were measured, or follow from measured constants, ωB97M-V's values with 12 outer waters were 0.20 V off on average (34% of their mean size), with a mean error of +0.12. The other methods' average misses were: PBE0-D3(BJ) 0.19, r²SCAN-D4 0.31, CCSD(T) 0.08 (on 12). Between like-charged cases that differ only in the ion or the ligand, the 104 changes were off by 35% of their measured mean size, and 96% of the 83 of 0.2 V or more had the right sign. Within one oxidation state, the 46 changes were off by 14% of their measured mean size, and 100% of the 35 of 0.2 V or more had the right sign. The check of ωB97M-V, whose marks were 0.3 V, 50% and 85%, was passed."], "members": [{"member": "n = 1", "note": "[Ru(NH₃)(H₂O)₅]³⁺ + e⁻ ⇌ [Ru(NH₃)(H₂O)₅]²⁺.", "ωB97M-V": 0.23, "PBE0-D3(BJ)": 0.09, "r²SCAN-D4": -0.25}, {"member": "n = 2", "note": "[Ru(NH₃)₂(H₂O)₄]³⁺ + e⁻ ⇌ [Ru(NH₃)₂(H₂O)₄]²⁺.", "ωB97M-V": 0.28, "PBE0-D3(BJ)": 0.13, "r²SCAN-D4": -0.18}, {"member": "n = 3", "note": "[Ru(NH₃)₃(H₂O)₃]³⁺ + e⁻ ⇌ [Ru(NH₃)₃(H₂O)₃]²⁺.", "ωB97M-V": 0.28, "PBE0-D3(BJ)": 0.25, "r²SCAN-D4": -0.04}, {"member": "n = 4", "note": "[Ru(NH₃)₄(H₂O)₂]³⁺ + e⁻ ⇌ [Ru(NH₃)₄(H₂O)₂]²⁺.", "ωB97M-V": 0.2, "PBE0-D3(BJ)": 0.04, "r²SCAN-D4": -0.21}, {"member": "n = 5", "note": "[Ru(NH₃)₅(H₂O)]³⁺ + e⁻ ⇌ [Ru(NH₃)₅(H₂O)]²⁺.", "ωB97M-V": 0.23, "PBE0-D3(BJ)": 0.11, "r²SCAN-D4": -0.1}, {"member": "n = 6", "note": "[Ru(NH₃)₆]³⁺ + e⁻ ⇌ [Ru(NH₃)₆]²⁺.", "ωB97M-V": 0.16, "PBE0-D3(BJ)": 0.13, "r²SCAN-D4": -0.04}], "agreement": {"margin": 0.05, "all methods": {"on_each_member's_sign": {"agree": 0, "disagree": 4, "too_close_to_tell": 2}, "on_each_pair's_order": {"agree": 1, "disagree": 3, "too_close_to_tell": 11}}, "PBE0-D3(BJ) against ωB97M-V": {"on_each_member's_sign": {"agree": 5, "disagree": 0, "too_close_to_tell": 1}, "on_each_pair's_order": {"agree": 3, "disagree": 0, "too_close_to_tell": 12}, "mean_difference": -0.105, "mean_absolute_difference_as_percent_of_the_mean_size": 45.7, "mean_absolute_difference_in_changes_between_members_as_percent_of_their_mean_size": 122.6}, "r²SCAN-D4 against ωB97M-V": {"on_each_member's_sign": {"agree": 0, "disagree": 4, "too_close_to_tell": 2}, "on_each_pair's_order": {"agree": 1, "disagree": 3, "too_close_to_tell": 11}, "mean_difference": -0.367, "mean_absolute_difference_as_percent_of_the_mean_size": 159.4, "mean_absolute_difference_in_changes_between_members_as_percent_of_their_mean_size": 226.2}}}, {"quantity": "standard potential against the hydrogen electrode, in V, with no outer waters", "methods_and_checks": ["Single points in def2-TZVPD and SMD water, with any CCSD(T) in a local approximation (DLPNO) and near its basis limit, on B3LYP-D4's structures and vibrations of the lowest forms that a learned potential proposed, at 25 °C. Each species' form was chosen by ωB97M-V, allowing for outer waters, and so needn't be its lowest without them, or in another method. Against 76 potentials that were measured, or follow from measured constants, ωB97M-V's values with no outer waters were 0.47 V off on average (83% of their mean size), with a mean error of +0.43. The other methods' average misses were: PBE0-D3(BJ) 0.36, r²SCAN-D4 0.27, LC-ωPBE-D3(BJ) 0.44, CCSD(T) 0.29 (on 12). Between like-charged cases that differ only in the ion or the ligand, the 104 changes were off by 29% of their measured mean size, and 99% of the 83 of 0.2 V or more had the right sign. Within one oxidation state, the 46 changes were off by 18% of their measured mean size, and 100% of the 35 of 0.2 V or more had the right sign. The check of ωB97M-V, whose marks were 0.3 V, 50% and 85%, was missed."], "members": [{"member": "n = 1", "note": "[Ru(NH₃)(H₂O)₅]³⁺ + e⁻ ⇌ [Ru(NH₃)(H₂O)₅]²⁺.", "ωB97M-V": 0.99, "PBE0-D3(BJ)": 0.64, "r²SCAN-D4": 0.36, "LC-ωPBE-D3(BJ)": 0.65}, {"member": "n = 2", "note": "[Ru(NH₃)₂(H₂O)₄]³⁺ + e⁻ ⇌ [Ru(NH₃)₂(H₂O)₄]²⁺.", "ωB97M-V": 0.82, "PBE0-D3(BJ)": 0.5, "r²SCAN-D4": 0.24, "LC-ωPBE-D3(BJ)": 0.5}, {"member": "n = 3", "note": "[Ru(NH₃)₃(H₂O)₃]³⁺ + e⁻ ⇌ [Ru(NH₃)₃(H₂O)₃]²⁺.", "ωB97M-V": 0.74, "PBE0-D3(BJ)": 0.44, "r²SCAN-D4": 0.2, "LC-ωPBE-D3(BJ)": 0.42}, {"member": "n = 4", "note": "[Ru(NH₃)₄(H₂O)₂]³⁺ + e⁻ ⇌ [Ru(NH₃)₄(H₂O)₂]²⁺.", "ωB97M-V": 0.6, "PBE0-D3(BJ)": 0.3, "r²SCAN-D4": 0.05, "LC-ωPBE-D3(BJ)": 0.26}, {"member": "n = 5", "note": "[Ru(NH₃)₅(H₂O)]³⁺ + e⁻ ⇌ [Ru(NH₃)₅(H₂O)]²⁺.", "ωB97M-V": 0.48, "PBE0-D3(BJ)": 0.15, "r²SCAN-D4": -0.03, "LC-ωPBE-D3(BJ)": 0.1}, {"member": "n = 6", "note": "[Ru(NH₃)₆]³⁺ + e⁻ ⇌ [Ru(NH₃)₆]²⁺.", "ωB97M-V": 0.4, "PBE0-D3(BJ)": 0.07, "r²SCAN-D4": -0.09, "LC-ωPBE-D3(BJ)": 0.02}], "agreement": {"margin": 0.05, "all methods": {"on_each_member's_sign": {"agree": 3, "disagree": 1, "too_close_to_tell": 2}, "on_each_pair's_order": {"agree": 14, "disagree": 0, "too_close_to_tell": 1}}, "PBE0-D3(BJ) against ωB97M-V": {"on_each_member's_sign": {"agree": 6, "disagree": 0}, "on_each_pair's_order": {"agree": 15, "disagree": 0}, "mean_difference": -0.322, "mean_absolute_difference_as_percent_of_the_mean_size": 47.9, "mean_absolute_difference_in_changes_between_members_as_percent_of_their_mean_size": 8.5}, "r²SCAN-D4 against ωB97M-V": {"on_each_member's_sign": {"agree": 3, "disagree": 1, "too_close_to_tell": 2}, "on_each_pair's_order": {"agree": 14, "disagree": 0, "too_close_to_tell": 1}, "mean_difference": -0.55, "mean_absolute_difference_as_percent_of_the_mean_size": 81.9, "mean_absolute_difference_in_changes_between_members_as_percent_of_their_mean_size": 22.4}, "LC-ωPBE-D3(BJ) against ωB97M-V": {"on_each_member's_sign": {"agree": 5, "disagree": 0, "too_close_to_tell": 1}, "on_each_pair's_order": {"agree": 15, "disagree": 0}, "mean_difference": -0.347, "mean_absolute_difference_as_percent_of_the_mean_size": 51.6, "mean_absolute_difference_in_changes_between_members_as_percent_of_their_mean_size": 11.7}}}]}